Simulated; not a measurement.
{"formula": "VB2", "space_group": "P6/mmm", "property": "Raman spectrum", "method": {"name": "harmonic modes at Γ, from force constants by perturbation theory in r²SCAN", "program": "The DFT code, with our own scripts for the modes and their symmetries", "known_error": "In our tests on 8 metals, half of 23 measured Raman lines were met within 2.1%, but three were 13 to 15% off."}, "notes": ["The lines' areas aren't calculated.", "The k-points can move a metal's low modes far: in our tests a denser mesh raised one by half in one metal, and made a large imaginary one real in another."], "caution": "Some of these results are doubtful; see the notes after them.", "structure": {"cell": {"a": 2.986, "c": 3.013}, "sites": [["V", "1a", 0, 0, 0], ["B", "2d", "1/3", "2/3", 0.5]], "relaxed_in": "r²SCAN", "starting_structure": "a measured one from the Crystallography Open Database"}, "values": {"lines_allowed_by_symmetry": 1, "strongest_line_cm-1": 936, "strongest_line_percent_of_area": null, "strongest_line_efficiency_1e-9_per_cm_per_sr": null, "total_efficiency_1e-9_per_cm_per_sr": null, "lines": [{"frequency_cm-1": 936, "symmetry": "E2g", "kinetic_energy_and_motion": "B 100%; stretches B–B"}], "optical_modes_by_where_symmetry_allows_them": {"Raman": "E2g", "infrared": "A2u + E1u", "neither Raman nor infrared": "B1g"}}, "ground_state": {"method": "r²SCAN", "program": "dft", "energy_above_hull_meV_per_atom": 0, "magnetic_order": "none"}, "notes_on_the_results": {"notes": ["In r²SCAN the crystal has no gap, so any laser would be in resonance.", "A separate calculation of its harmonic spectrum, by frozen waves, found no imaginary mode at its own wavevectors."]}, "run_times": {"this_property": ["r²SCAN DFPT Γ-point phonons with their ground state (3 atoms, 22×22×22 k-mesh): 70 s on 16 vCPUs (Intel Xeon)."]}}